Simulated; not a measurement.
{"formula": "LiScO2", "space_group": "I4_1/amd", "property": "quasiparticle band gap", "method": {"name": "G₀W₀ from r²SCAN, without phonons or spin–orbit coupling", "program": "dft", "known_error": "In our tests on 25 oxides such as SnO₂, CaO and LaAlO₃, G₀W₀ from r²SCAN missed 12 measured band gaps by 0.4 eV on average, either way, and lay 0.3 above 13 edges of absorption."}, "notes": ["Excitons absorb light below this gap: by some tens of meV in a covalent semiconductor, by up to several tenths of an eV in an oxide, and by 1 to 4 eV where molecular ions or separate groups, such as NO₂⁻ or VO₄³⁻, hold them.", "The DFT code gives the quasiparticle levels, and our own scripts extrapolate them in plane waves and k-points and interpolate them onto a denser mesh of k-points.", "Coordinates of k are in the reciprocal axes of the conventional cell."], "caution": "Some of these results are doubtful; see the notes after them.", "values": {"band_gap_eV": 6.78, "gap_type": "direct, or nearly so", "valence_top_at": "Γ", "conduction_bottom_at": "Γ", "least_direct_gap_eV": 6.78, "numerical_error_eV": 0.06, "quasiparticle_weight_at_valence_top": 0.77, "quasiparticle_weight_at_conduction_bottom": 0.8, "gap_between_the_same_states_in_r²SCAN_eV": 4.52, "gap_between_the_same_states_with_bare_exchange_eV": 16.3}, "structure": {"origin_choice": 2, "cell": {"a": 4.18, "c": 9.277}, "sites": [["Li", "4a", 0, 0.75, 0.125], ["Sc", "4b", 0, 0.25, 0.375], ["O", "8e", 0, 0.25, 0.1461]], "relaxed_in": "r²SCAN", "starting_structure": "a calculated one from the Materials Project"}, "ground_state": {"method": "r²SCAN", "program": "dft", "energy_above_hull_meV_per_atom": 0, "band_gap_eV": 4.52, "magnetic_order": "none"}, "notes_on_the_results": {"notes": ["Other k-points, in another valley or along a flat band, lie so near an edge in energy that whether the gap is direct is too close to tell. Taken at face value, the valence band is about as high at the zone-boundary point k = (0.5, 0.5, 0) as at Γ.", "In r²SCAN the valence-band top is at the zone-boundary point k = (0.5, 0.5, 0), where G₀W₀'s band is too near its own top to tell which is higher.", "On 72 k-points, with the screening and the empty bands cut off at 100 eV, G₀W₀'s gap is an unconverged 6.47 eV. Extrapolating the mesh, from 32 and 72 points, changes that by 0.00 eV. Extrapolating the basis, by runs with harder PAW files and cutoffs of up to 400 eV on a coarser mesh, and by a remainder that is fitted to higher cutoffs in small cells, changes it by +0.30 eV. The numerical error is about ±0.06 eV, mostly from the basis.", "The remaining notes are on the crystal's structure and ground state.", "Learned potentials relaxed some other structures of this formula and put them higher, and DFT didn't calculate them, so one may still be lower."]}, "run_times": {"this_property": ["G₀W₀@r²SCAN quasiparticle energies with their ground state, 5 runs (8 atoms): from 4 s (16 k-points, 210 bands, 100 eV screening cutoff) to 47 s (16 k-points, 798 bands, 260 eV screening cutoff) on 4 vCPUs (AMD EPYC), summing to 84 s.", "G₀W₀@r²SCAN quasiparticle energies with their ground state (8 atoms, 16 k-points, 1,498 bands, 400 eV screening cutoff): 46 s on 16 vCPUs (AMD EPYC).", "r²SCAN single point with band energies (8 atoms, 128 k-points, bands at 17 k-points): 4 s on 4 vCPUs (Intel Xeon Platinum 8488C).", "Together these used 18 vCPU-minutes."]}}